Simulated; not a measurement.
{"formula": "Mg2Pd5As", "space_group": "Pbam", "property": "electric field gradients and quadrupole couplings", "method": {"name": "r²SCAN", "program": "dft", "known_error": "In our tests on 74 crystals, 83 quadrupole couplings of various elements lay typically 10% from the measured ones, and within 25% four times in five, though small ones can be far off."}, "notes": ["The gradients are for atoms at rest. Vzz is the tensor's principal value of largest size. A coupling is the size of eQVzz/h, for the isotope's tabulated quadrupole moment Q (Stone, IAEA, INDC(NDS)-0833, 2021). A site's number counts its element's sites in the structure's order."], "caution": "Some of these results are doubtful; see the notes after them.", "values": {"sites": {"Mg": {"Vzz_1e21_V_per_m2": 0.59, "asymmetry": 0.83, "isotope": "25Mg", "quadrupole_coupling_size_MHz": 2.81, "highest_NQR_line_MHz": 0.766}, "Pd1": {"Vzz_1e21_V_per_m2": null}, "Pd2": {"Vzz_1e21_V_per_m2": null}, "Pd3": {"Vzz_1e21_V_per_m2": null}, "As": {"Vzz_1e21_V_per_m2": 5.76, "asymmetry": 0.12, "Vzz_axis": "along a (towards a neighbouring Pd)", "isotope": "75As", "quadrupole_coupling_size_MHz": 43.3, "highest_NQR_line_MHz": 21.7}}}, "structure": {"cell": {"a": 5.495, "b": 10.674, "c": 4.129}, "sites": [["Mg", "4g", 0.1683, 0.1441, 0], ["Pd", "2b", 0, 0, 0.5], ["Pd", "4g", 0.1871, 0.3958, 0], ["Pd", "4h", 0.0731, 0.7382, 0.5], ["As", "2d", 0, 0.5, 0.5]], "relaxed_in": "r²SCAN", "starting_structure": "a calculated one from the Alexandria database"}, "ground_state": {"method": "r²SCAN", "program": "dft", "energy_above_hull_meV_per_atom": 0, "magnetic_order": "none"}, "notes_on_the_results": {"notes": ["In 10²¹ V/m², Vzz comes out as −5.43 (asymmetry 0.85) at Pd1, +2.2 (asymmetry 0.74) at Pd2 and −3.8 (asymmetry 0.37) at Pd3. That isn't given as a value, since it's what is left of large parts that cancel, on which our codes have disagreed.", "Among the atoms of As, Vzz lies along 2 different directions.", "By Löwdin's projections, As's p orbital along the axis of Vzz holds 1.21 electrons, and the two across it 1.26 each on average. These counts move charge from anions to cations, so they compare only between sites with like neighbours, and to about 0.03 electron. In our tests an imbalance of under 0.2 electron followed the gradient poorly.", "At Mg, a coarser mesh of k-points may change the gradient by up to a quarter, or by 0.04 × 10²¹ V/m² where it is small.", "Where the asymmetry is near 1, Vzz's sign and axis say little."]}, "run_times": {"this_property": ["r²SCAN single point with electric field gradients, 2 runs (16 atoms): 12 s (378 k-points) and 16 s (780 k-points) on 16 vCPUs (AMD EPYC).", "r²SCAN single point (16 atoms, 378 k-points): 19 s on 16 vCPUs (AMD EPYC).", "Together these used 13 vCPU-minutes."]}}